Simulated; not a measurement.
{"formula": "BaP", "space_group": "C2/m", "property": "orbital make-up of the electronic states", "method": {"name": "r²SCAN+rVV10, with Löwdin's projections of the states", "program": "our DFT code", "known_error": "In our tests on 61 crystals, our DFT code and VASP agreed within 0.05 eV on a centre and 1 point on a share nine times in ten, but another choice of orbitals often changes a share by 10 to 60% of itself, and typically moves a centre by 0.1 eV, or by 0.3 for an early metal's d and 0.7 for a metal's p."}, "notes": ["Our DFT code projects the states on free atoms' orbitals, made orthogonal by Löwdin's method, and our own script averages over energy, so counts and shares are approximate.", "A shell's centre is the mean energy of the middle 80% of its filled states, over all its element's atoms, and its marks are the means around their 10% and 90% points. Its count includes its share of the bonds, so a formally empty shell has one too.", "Energies are from the valence-band top, and states are counted down to −17 eV. A shell may have gaps between its marks, so its centre is a mean and needn't be a level. Weight in a distant band can pull a mark far out, and the centre too.", "The shares of the highest filled and the lowest empty state are means over any states that are degenerate with them. Those within 0.3 eV can differ, since a flatter band nearby can outweigh that state.", "The rest of the states lies in shells that aren't named, such as most elements' outer s, or in no orbital, as between the atoms. Most metals' empty p shells aren't projected on, so their neighbours' counts and shares take in part of that weight.", "The empty d shell of Ba is projected on for the shares, and not for the counts.", "The d shell of Ba is wide enough to take in part of the neighbours' states, so its weight in the filled states can be too high.", "These states are calculated without spin–orbit coupling, which would split Ba 5p."], "caution": "The crystal's structure or ground state is in some doubt; see the notes after the results.", "values": {"filled_shells": {"Ba 5p": {"electrons_per_atom": 6.0, "centre_eV": -13.96, "lower_mark_eV": -14.7, "upper_mark_eV": -12.9}, "P 3p": {"electrons_per_atom": 4.5, "centre_eV": -2.61, "lower_mark_eV": -6.0, "upper_mark_eV": -0.9}}, "shares_within_0.3_eV_of_the_valence_band_top_percent": {"P 3p": 85, "Ba 5d": 11, "the rest": 5}, "shares_within_0.3_eV_of_the_conduction_band_bottom_percent": {"Ba 5d": 87, "P 3p": 7, "the rest": 6}, "shares_of_the_highest_filled_state_percent": {"P 3p": 95, "the rest": 5}, "shares_of_the_lowest_empty_state_percent": {"Ba 5d": 93, "P 3p": 2, "the rest": 5}}, "structure": {"cell": {"a": 11.118, "b": 4.471, "c": 4.966, "beta": 98.43}, "sites": [["Ba", "4i", 0.1281, 0, 0.227], ["P", "4i", 0.4173, 0, 0.3396]], "relaxed_in": "r²SCAN+rVV10", "starting_structure": "a calculated one from the Alexandria database"}, "ground_state": {"method": "r²SCAN+rVV10", "program": "our DFT code", "energy_above_hull_meV_per_atom": 32, "magnetic_order": "none"}, "notes_on_the_results": {"notes": ["The highest energy at which Ba 5p holds most of the states is −13.21 eV, and the next band begins 1.25 eV above that.", "The remaining notes are on the crystal's structure and ground state.", "Another structure of this formula, one built by analogy with a form of SrP, in space group P-62m, lies 29 meV per atom below the crystal.", "In r²SCAN+rVV10, a gap as narrow as this crystal's is often half the real one, or less."]}, "run_times": {"this_property": ["Our DFT code, r²SCAN+rVV10 single point with density of states, 2 runs (4 atoms, 294 k-points, 2,156-point k-mesh for the density of states): 13 s each on 16 vCPUs (AMD EPYC).", "Of these, the runs added for the analysis of the shells (methods run: r²SCAN+rVV10) used 3.5 vCPU-minutes.", "Of these, the runs added for the analysis of the band edges (methods run: r²SCAN+rVV10) used 3.5 vCPU-minutes.", "A calculation may also rest on runs that weren't added for it."]}}